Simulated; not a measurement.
{"formula": "SrGe3S4", "space_group": "Pm", "property": "band gap", "method": {"name": "HSE06, without phonons or spin–orbit coupling, but for the values that name the coupling", "program": "dft", "known_error": "In our tests on 150 semiconductors to which it gave 1 to 4 eV, HSE06 missed the measured gap by 0.3 eV on average, and was up to about 1 eV too narrow in ionic ones."}, "notes": ["HSE06's band edges were sought on its k-mesh, at points where the ground state's bands lie at or near their edges, and where its own levels pointed to a narrower gap. So a place that symmetry doesn't fix is usually taken from those bands, and is only rough.", "Coordinates of k are in the reciprocal axes of the conventional cell."], "structure": {"cell": {"a": 4.3, "b": 3.817, "c": 10.921, "beta": 91.49}, "sites": [["Sr", "1a", 0, 0, 0], ["Ge", "1a", 0.1774, 0, 0.5161], ["Ge", "1b", 0.5338, 0.5, 0.7159], ["Ge", "1b", 0.7737, 0.5, 0.2359], ["S", "1a", 0.4273, 0, 0.2316], ["S", "1a", 0.9023, 0, 0.7154], ["S", "1b", 0.4946, 0.5, 0.9287], ["S", "1b", 0.8477, 0.5, 0.4481]], "relaxed_in": "r²SCAN", "starting_structure": "a calculated one from the Open Quantum Materials Database"}, "values": {"band_gap_eV": 1.2, "gap_type": "indirect, but nearly direct", "valence_top_at": "near k = (0.45, 0, −0.22)", "conduction_bottom_at": "zone-boundary point k = (0.5, 0, 0)", "least_direct_gap_eV": 1.22, "least_direct_gap_at": "near k = (0.49, 0, −0.14)", "band_gap_with_spin_orbit_eV": 1.19}, "ground_state": {"method": "r²SCAN", "program": "dft", "energy_above_hull_meV_per_atom": 103, "band_gap_eV": 0.93, "magnetic_order": "none"}, "notes_on_the_results": {"notes": ["At their nearest, the two edges' k-points lie 0.15 Å⁻¹ apart.", "The gap with spin–orbit coupling is HSE06's, less the 0.01 eV that the coupling takes from the gap in r²SCAN on this structure."]}, "run_times": {"this_property": ["HSE06 single point with band energies (8 atoms, 96 k-points, bands at 5 k-points): 32 s on 16 vCPUs (AMD EPYC).", "r²SCAN+SOC single point with band energies (8 atoms, 60 k-points, with a search for the band edges over many further k-points): 28 s on 16 vCPUs (AMD EPYC).", "Together these used 16 vCPU-minutes.", "Of these, the runs added for a study of the band edges with spin–orbit coupling (methods run: r²SCAN+SOC) used 7.5 vCPU-minutes.", "A calculation may also rest on runs that weren't added for it."]}}